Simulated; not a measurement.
{"formula": "Ba3NiTa2O9", "space_group": "P-3m1", "property": "electric field gradients and quadrupole couplings", "method": {"name": "r²SCAN+U (U = 2.4 eV on Ni)", "program": "our DFT code", "known_error": "In our tests on 74 crystals, none a known magnet or with a U, 83 quadrupole couplings lay typically 10% from the measured ones, but small ones can be far off, and in four salts with nearly degenerate d orbitals Fe's Mössbauer splittings were mostly 1.6 to 3 times too large."}, "notes": ["The gradients are for atoms at rest. Vzz is the tensor's principal value of largest size. A coupling is the size of eQVzz/h, for the isotope's tabulated quadrupole moment Q (Stone, IAEA, INDC(NDS)-0833, 2021). A site's number counts its element's sites in the structure's order.", "Spin–orbit coupling is left out, which can move the gradients at and beside Ta. In our tests it moved some heavy elements' by next to nothing, and Bi's in Bi₂Se₃ by over half.", "The gradient at Ni is less sure than the known error says. In our repeats of gradients over 0.3 × 10²¹ V/m² that passed our other checks, our DFT code's and VASP's sizes differed by over a quarter at 17 of 48 sites of Ni and 12 of 44 of Ir, against 4% of all others.", "The gradients are those of the magnetic state, whose order, uneven filling of the orbitals or slight distortion can give a site a gradient or an asymmetry that the structure's symmetry forbids. Where it makes a site's atoms differ, the largest is given. An NQR line leaves out the hyperfine field of that order, which would split it.", "The remaining notes are on the crystal's structure and ground state.", "In our tests on oxides of divalent Mn or Ni, the gap in r²SCAN with a U was mostly too narrow, by up to 1.8 eV.", "With spin–orbit coupling a gap in r²SCAN+U is usually too narrow, so it needn't be nearer the real one than the gap without.", "r²SCAN+U can choose the wrong magnetic order, or give one to a crystal that really has none."], "structure": {"cell": {"a": 5.764, "c": 7.09}, "sites": [["Ba", "1a", 0, 0, 0], ["Ba", "2d", "1/3", "2/3", 0.3387], ["Ni", "1b", 0, 0, 0.5], ["Ta", "2d", "1/3", "2/3", 0.8233], ["O", "3e", 0.5, 0, 0], ["O", "6i", 0.1715, 0.8285, 0.6751]], "relaxed_in": "r²SCAN+U (U = 2.4 eV on Ni)", "starting_structure": "a measured one from the Crystallography Open Database"}, "values": {"sites": {"Ba1": {"Vzz_1e21_V_per_m2": -1.26, "asymmetry": 0.0, "isotope": "137Ba", "quadrupole_coupling_size_MHz": 7.17, "highest_NQR_line_MHz": 3.59}, "Ba2": {"Vzz_1e21_V_per_m2": 1.03, "asymmetry": 0.0, "isotope": "137Ba", "quadrupole_coupling_size_MHz": 5.88, "highest_NQR_line_MHz": 2.94}, "Ni": {"Vzz_1e21_V_per_m2": 0.059, "asymmetry": 0.05, "isotope": "61Ni", "quadrupole_coupling_size_MHz": 0.232, "highest_NQR_line_MHz": 0.116}, "Ta": {"Vzz_1e21_V_per_m2": 2.83, "asymmetry": 0.01, "isotope": "181Ta", "quadrupole_coupling_size_MHz": 217, "highest_NQR_line_MHz": 46.5}, "O1": {"Vzz_1e21_V_per_m2": 2.5, "asymmetry": 0.05, "Vzz_axis": "towards a neighbouring Ta", "isotope": "17O", "quadrupole_coupling_size_MHz": 1.55, "highest_NQR_line_MHz": 0.464}, "O2": {"Vzz_1e21_V_per_m2": 2.24, "asymmetry": 0.01, "Vzz_axis": "along its bonds to Ni and Ta", "isotope": "17O", "quadrupole_coupling_size_MHz": 1.38, "highest_NQR_line_MHz": 0.415}}}, "ground_state": {"method": "r²SCAN+U", "program": "our DFT code", "energy_above_hull_meV_per_atom": 0, "magnetic_order": "antiferromagnetic"}, "notes_on_the_results": {"notes": ["By Löwdin's projections, O1's p orbital along the axis of Vzz holds 1.63 electrons, and the two across it 1.69 each on average; O2's p orbital along the axis of Vzz holds 1.64 electrons, and the two across it 1.67 each on average. These counts move charge from anions to cations, so they compare only between sites with like neighbours, and to about 0.03 electron. So small an imbalance says little about the gradient."]}, "run_times": {"this_property": ["Our DFT code, r²SCAN+U single point with electric field gradients (30 atoms, 144 k-points, spin-polarised): 40 s on 16 vCPUs (Intel Xeon).", "Our DFT code, r²SCAN+U single point (30 atoms, 144 k-points, spin-polarised): 30 s on 16 vCPUs (AMD EPYC).", "Together these used 19 vCPU-minutes."]}}